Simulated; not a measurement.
{"formula": "TiCo4Sn", "space_group": "F-43m", "property": "magnetic ground state among collinear orders", "method": {"name": "r²SCAN", "program": "dft", "known_error": "On metals of V to Ni other than oxides and halides in our tests, it told rightly whether a magnet has a net moment or is an antiferromagnet in 82 of 96, made strong magnets' net moments 14% too large on average, and gave moments to 13 of 22 that have no magnetic order. Its competing phases and elements may have used any of our builds. Put on one zero, their energies agreed within 0.13 meV per atom in nine of ten, but about one magnetic run in fifty ended in another state."}, "notes": ["The moments are spins alone, and a site's is that within a sphere whose radius is about 0.4 of its atom's shortest bond.", "The values with spin–orbit coupling rest on a further run, with no atom moved and the spins started along c. All the others leave it out.", "Moments that are too large can reverse the polarisation's sign, as they do in iron.", "r²SCAN puts the magnetic metals Cr, Fe and Co too low in energy beside many of their compounds, so one that has been made can seem unstable, most of all where that element is among its competing phases.", "In our tests r²SCAN made most magnetic metals' net moments too large, a few by over half. A weak moment can be several times too large, and even a large one may not be real."], "caution": "Some of these results are doubtful; see the notes after them.", "values": {"magnetic_order": "ferrimagnetic", "kind_of_order_is_decided_in_this_method": true, "net_moment_μB_per_formula_unit": 6.02, "magnetisation_T": 0.89, "site_moments_μB": {"Ti": -0.74, "Co": 1.81, "Sn": 0.05}, "spin_polarisation_at_fermi_level_percent": -97, "with_spin_orbit": {"sizes_of_spin_moments_μB": {"Ti": 0.74, "Co": 1.81}, "net_spin_moment_μB_per_formula_unit": 6.03}, "without_it_on_the_same_k_points": {"sizes_of_spin_moments_μB": {"Ti": 0.74, "Co": 1.82}, "net_spin_moment_μB_per_formula_unit": 6.04}, "list_of_orders": [{"order": "the ground state's order (spins opposed in none of the Co–Co pairs at 2.39 Å, none at 2.42 Å and all of the Co–Ti pairs at 2.82 Å)", "energy_meV_per_magnetic_atom": 0}, {"order": "spins opposed in half of the Co–Co pairs at 2.39 Å and none at 2.42 Å (no moment on Ti)", "energy_meV_per_magnetic_atom": 91}, {"order": "spins opposed in none of the Co–Co pairs at 2.39 Å, half at 2.42 Å and 3/4 of the Co–Ti pairs at 2.82 Å (0.5 μB on Ti)", "energy_meV_per_magnetic_atom": 93}]}, "structure": {"cell": {"a": 6.805}, "sites": [["Ti", "4a", 0, 0, 0], ["Co", "16e", 0.6258, 0.6258, 0.6258], ["Sn", "4c", 0.25, 0.25, 0.25]], "relaxed_in": "r²SCAN", "starting_structure": "a calculated one from the Alexandria database"}, "ground_state": {"method": "r²SCAN", "program": "dft", "energy_above_hull_meV_per_atom": 133}, "notes_on_the_results": {"notes": ["By their coarse meshes of k-points, the list's energies can be several meV off.", "The polarisation is averaged over about 0.1 eV, and is negative since it favours the minority spin.", "This is the lowest state found from 12 collinear starts. The list's distances and energies, per Co, are from rougher runs with fewer k-points, on the structure relaxed from parallel spins. Some spins of a parallel start turned over by themselves, so there is no relaxed parallel state to compare with. The list leaves out further states, from +119 up."]}}